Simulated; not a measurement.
{"formula": "Al4CON2", "space_group": "I-42m", "property": "surface energy and band edges", "of": {"face": "(1 1 2)", "terminations": ["4 Al, with CON2 at 0.64 Å beneath it as cut", "CON2, with 4 Al at 0.64 Å beneath it as cut"]}, "method": {"name": "r²SCAN on a slab", "program": "dft"}, "notes": ["The cut breaks 5.9 Al–N (1.90 Å), 3.0 Al–C (1.90 Å) and 3.0 Al–O (1.96 Å) bonds per nm², for the two new faces together.", "The slab's two sides differ, so its energy and stress are their means, and any pair of numbers is in the order of the terminations.", "The slab is bare and stoichiometric. A learned potential (PET-OMat) chose its cut.", "The remaining notes are on the crystal's structure and ground state.", "The gap in r²SCAN is typically 20 to 30% too narrow, by our tests."], "caution": "Some of these results are doubtful; see the notes after them.", "structure": {"cell": {"a": 4.391, "c": 8.96}, "sites": [["Al", "8i", 0.2441, 0.2441, 0.1277], ["C", "2a", 0, 0, 0], ["O", "2b", 0, 0, 0.5], ["N", "4d", 0, 0.5, 0.25]], "relaxed_in": "r²SCAN", "starting_structure": "a calculated one from the Alexandria database", "slab": {"atoms": 56, "thickness_A": 17.9, "surface_cell": {"a": 5.45, "b": 6.21, "gamma": 90.0}}}, "values": {"mean_surface_energy_J_per_m2": null, "ionisation_energy_eV": null, "electron_affinity_eV": null}, "ground_state": {"method": "r²SCAN", "program": "dft", "energy_above_hull_meV_per_atom": 72, "magnetic_order": "none"}, "notes_on_the_results": {"notes": ["As cut, the slab has an electric field inside, from a polar cut or from charge that passes between its sides, and it wasn't relaxed. Another termination of this face needn't have one. Such a field tilts a slab's levels, and makes its energy depend on its thickness. So its figures are unreliable, and none is given as a value."], "on_the_method": {"known_error": "None applies, since it gives no value."}}, "run_times": {"this_property": ["The learned potential PET-OMat, first guess at the structure, which DFT may not use (8 atoms): 9 s on 4 vCPUs (Intel Xeon).", "The learned potential PET-OMat, screening and relaxations of candidate slabs, 4 runs (at most 128 atoms): from 54 s (1 face) to 4.7 min (13 faces) on 16 vCPUs, summing to 7.9 min.", "r²SCAN single point, 16 runs: from 7 s (48 atoms, 16 k-points, cell with vacuum) to 1.8 min (80 atoms, 70 k-points, cell with vacuum) on 16 vCPUs, summing to 8.0 min.", "r²SCAN single point, 12 runs: from 5 s (8 atoms, 128 k-points) to 87 s (8 atoms, 2,210 k-points) on 4 vCPUs (AMD EPYC), summing to 5.0 min.", "r²SCAN relaxation in a fixed cell, 8 runs (cell with vacuum): from 10 s (32 atoms, 9 k-points, 5 steps) to 40 s (88 atoms, 8 k-points, 5 steps) on 16 vCPUs (AMD EPYC), summing to 2.6 min.", "r²SCAN single point with band energies, 4 runs (cell with vacuum): from 16 s (48 atoms, 16 k-points, bands at 24 k-points) to 51 s (88 atoms, 10 k-points, bands at 21 k-points) on 16 vCPUs (AMD EPYC), summing to 2.7 min.", "r²SCAN single point with band energies, 2 runs (8 atoms, bands at 1 k-point): 5 s (147 k-points) and 5 s (75 k-points) on 4 vCPUs (AMD EPYC).", "HSE06 single point with band energies (8 atoms, 147 k-points, bands at 3 k-points): 8 s on 16 vCPUs (AMD EPYC).", "HSE06 single point, 4 runs (cell with vacuum): from 18 s (32 atoms, 9 k-points) to 42 s (48 atoms, 6 k-points) on 16 vCPUs (AMD EPYC), summing to 2.2 min.", "Together these used 6.6 vCPU-hours.", "These runs were for 6 cuts of its faces together."]}}